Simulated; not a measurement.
{"formula": "Sc5InAl2", "space_group": "I4/mcm", "property": "orbital make-up of the electronic states", "method": {"name": "r²SCAN, with Löwdin's projections of the states", "program": "our DFT code", "known_error": "In our tests on 61 crystals, our DFT code and VASP agreed within 0.05 eV on a centre and 1 point on a share nine times in ten, but another choice of orbitals often changes a share by 10 to 60% of itself, and typically moves a centre by 0.1 eV, or by 0.3 for an early metal's d and 0.7 for a metal's p."}, "notes": ["Our DFT code projects the states on free atoms' orbitals, made orthogonal by Löwdin's method, and our own script averages over energy, so counts and shares are approximate.", "A shell's centre is the mean energy of the middle 80% of its filled states, over all its element's atoms, and its marks are the means around their 10% and 90% points. Its count includes its share of the bonds, so a formally empty shell has one too.", "Energies are from the Fermi level, and states are counted down to −17 eV. A shell may have gaps between its marks, so its centre is a mean and needn't be a level. Weight in a distant band can pull a mark far out, and the centre too.", "Densities of states are of both spins, and are converged to about 5%, except beside narrow peaks and in dips. Those at the Fermi level are averaged over about 0.1 eV, so beside a steep edge they take in its tail.", "The rest of the states lies in shells that aren't named, such as most elements' outer s, or in no orbital, as between the atoms. Most metals' empty p shells aren't projected on, so their neighbours' counts and shares take in part of that weight.", "The d shell of Sc is wide enough to take in part of the neighbours' states, so its weight in the filled states and at the Fermi level can be too high.", "These states are calculated without spin–orbit coupling, which would split In 5p."], "caution": "The crystal's structure or ground state is in some doubt; see the notes after the results.", "values": {"filled_shells": {"Sc 3d": {"electrons_per_atom": 1.7, "centre_eV": -1.19, "lower_mark_eV": -3.8, "upper_mark_eV": -0.2}, "In 5s": {"electrons_per_atom": 1.3, "centre_eV": -5.75, "lower_mark_eV": -6.6, "upper_mark_eV": -3.4}, "In 5p": {"electrons_per_atom": 3.0, "centre_eV": -1.69, "lower_mark_eV": -3.5, "upper_mark_eV": -0.5}, "Al 3p": {"electrons_per_atom": 2.7, "centre_eV": -1.85, "lower_mark_eV": -4.6, "upper_mark_eV": -0.5}}, "states_at_the_fermi_level_per_eV_per_atom": 0.71, "mean_states_per_eV_per_atom_in_ranges_from_the_fermi_level": {"−1.5 to 0 eV": 0.89, "−0.3 to 0 eV": 0.8, "0 to 0.3 eV": 0.76, "0 to 1.5 eV": 1.0}, "shares_at_the_fermi_level_percent": {"Sc 3d": 76, "Al 3p": 12, "In 5p": 4, "the rest": 8}, "states_at_the_fermi_level_per_eV_per_atom_of_its_element": {"Sc 3d": 0.87, "In 5s": 0.008, "In 5p": 0.21, "Al 3p": 0.33}}, "structure": {"cell": {"a": 7.456, "c": 12.936}, "sites": [["Sc", "4c", 0, 0, 0], ["Sc", "16l", 0.1638, 0.6638, 0.1468], ["In", "4a", 0, 0, 0.25], ["Al", "8h", 0.372, 0.872, 0]], "relaxed_in": "r²SCAN", "starting_structure": "a calculated one from the Alexandria database"}, "ground_state": {"method": "r²SCAN", "program": "our DFT code", "energy_above_hull_meV_per_atom": 46, "magnetic_order": "ferromagnetic", "kind_of_order_is_decided_in_this_method": false}, "notes_on_the_results": {"notes": ["Within 1.5 eV of the Fermi level the density of states, per eV and atom and averaged over about 0.1 eV, is highest (1.72) at +0.45 eV. It stays above half of that from +0.23 to +1.03 eV. Within 1.5 eV of the Fermi level it is lowest (0.39) at +1.40 eV.", "The remaining notes are on the crystal's structure and ground state.", "The magnetic order is undecided, since a rougher run with opposed spins, which are slight within the atomic spheres, ended near or below parallel spins and wasn't followed up. DFT often gives a metal weak moments that the real one lacks, so this one's may not be real."]}, "run_times": {"this_property": ["Our DFT code, r²SCAN single point with density of states (16 atoms, 6×6×6 k-mesh, 10×10×10 k-mesh for the density of states, spin-polarised): 65 s on 16 vCPUs (AMD EPYC)."]}}